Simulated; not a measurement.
{"formula": "CsRbEu2Bi2", "space_group": "P4mm", "property": "magnetic ground state among collinear orders", "method": {"name": "r²SCAN+rVV10", "program": "dft", "known_error": "On compounds whose moments are Eu's in our tests, it told rightly whether a magnet has a net moment or is an antiferromagnet in 40 of 65, gave a net moment to 25 of the 51 antiferromagnets, and gave moments to all 6 that have no magnetic order. Its competing phases and elements may have used any of our builds. Put on one zero, their energies agreed within 0.13 meV per atom in nine of ten, but about one magnetic run in fifty ended in another state."}, "notes": ["The moments are spins alone, and a site's is that within a sphere whose radius is about 0.4 of its atom's shortest bond.", "A label such as Bi1 counts that element's sites, in the structure's order.", "The values with spin–orbit coupling rest on a further run, with no atom moved and the spins started along c. All the others leave it out.", "r²SCAN can make the volume of a compound of divalent Eu 5% too small.", "r²SCAN puts europium's filled 4f states too high, so the real gap may be much wider than r²SCAN's.", "The ground state's two gaps alone don't show whether spin–orbit coupling has inverted the bands.", "With spin–orbit coupling a gap in r²SCAN+rVV10 is usually too narrow, unless the bands are inverted, so it needn't be nearer the real one than the gap without."], "caution": "Some of these results are doubtful; see the notes after them.", "structure": {"cell": {"a": 5.589, "c": 8.842}, "sites": [["Cs", "1a", 0, 0, 0], ["Rb", "1b", 0.5, 0.5, 0.2666], ["Eu", "2c", 0.5, 0, 0.6336], ["Bi", "1a", 0, 0, 0.4316], ["Bi", "1b", 0.5, 0.5, 0.8374]], "relaxed_in": "r²SCAN+rVV10", "starting_structure": "a calculated one from the Open Quantum Materials Database"}, "values": {"magnetic_order": "ferromagnetic", "kind_of_order_is_decided_in_this_method": false, "net_moment_μB_per_formula_unit": 14.0, "magnetisation_T": 0.59, "site_moments_μB": {"Eu": 6.94, "Bi1": -0.07, "Bi2": -0.07}, "with_spin_orbit": {"sizes_of_spin_moments_μB": {"Eu": 6.91}, "net_spin_moment_μB_per_formula_unit": 13.97}, "without_it_on_the_same_k_points": {"sizes_of_spin_moments_μB": {"Eu": 6.94}, "net_spin_moment_μB_per_formula_unit": 14.0}, "list_of_orders": [{"order": "parallel spins", "energy_meV_per_magnetic_atom": 0}, {"order": "spins opposed in none of the Eu–Eu pairs at 3.95 Å, none at 5.59 Å and all at 8.84 Å", "energy_meV_per_magnetic_atom": 0.5}, {"order": "spins opposed in half of the Eu–Eu pairs at 3.95 Å, all at 5.59 Å and none at 8.84 Å", "energy_meV_per_magnetic_atom": 0.9}, {"order": "spins opposed in half of the Eu–Eu pairs at 3.95 Å, all at 5.59 Å and all at 8.84 Å", "energy_meV_per_magnetic_atom": 1.0}, {"order": "spins opposed in all of the Eu–Eu pairs at 3.95 Å, none at 5.59 Å and all at 8.84 Å", "energy_meV_per_magnetic_atom": 14.4}]}, "ground_state": {"method": "r²SCAN+rVV10", "program": "dft", "energy_above_hull_meV_per_atom": 17}, "notes_on_the_results": {"notes": ["By their coarse meshes of k-points, the list's energies can be several meV off.", "The magnetic order is undecided, since the lowest states are too close to rank with confidence. One of them has opposed spins and no net moment, and the values are for another.", "This is the lowest state found from nine collinear starts. The list's distances and energies, per Eu, are from rougher runs with fewer k-points, on the structure relaxed from parallel spins. With the full k-points, and relaxed only where that promised a gain, the best other state lies 0.6 meV per Eu higher. The list leaves out further states, from +4.4 up."]}}